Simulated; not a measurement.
{"formula": "CrAuSn4", "space_group": "P4/mcc", "property": "electric field gradients and quadrupole couplings", "method": {"name": "r²SCAN", "program": "dft", "known_error": "These runs use the DFT code's usual PAW data, as the ground state did."}, "notes": ["The gradients are for atoms at rest. Vzz is the tensor's principal value of largest size. A coupling is the size of eQVzz/h, for the isotope's tabulated quadrupole moment Q (Stone, IAEA, INDC(NDS)-0833, 2021).", "Spin–orbit coupling is left out, which can move the gradients at and beside Au and Sn. In our tests it moved some heavy elements' by next to nothing, and Bi's in Bi₂Se₃ by over half.", "The gradients are those of the magnetic state, whose order, uneven filling of the orbitals or slight distortion can give a site a gradient or an asymmetry that the structure's symmetry forbids. Where it makes a site's atoms differ, the largest is given. An NQR line leaves out the hyperfine field of that order, which would split it.", "The remaining notes are on the crystal's structure and ground state.", "r²SCAN puts the magnetic metals Cr, Fe and Co too low in energy beside many of their compounds, so one that has been made can seem unstable, most of all where that element is among its competing phases. r²SCAN puts grey tin, the reference for Sn, about 0.1 eV per atom too far below white tin, the metal (against the real difference in Mehl et al., arXiv:2010.07168). So a metal's formation energy can be about 0.1 eV too high for each Sn atom, as our fit to measured intermetallics also finds, with a wide scatter. That changes its energy above the hull only where elemental Sn is a competing phase.", "r²SCAN can give a metal moments that are too large, or that the real one lacks, and can choose the wrong order."], "caution": "Some of these results are doubtful; see the notes after them.", "values": {"sites": {"Cr": {"Vzz_1e21_V_per_m2": -1.74, "asymmetry": 0.0, "isotope": "53Cr", "quadrupole_coupling_size_MHz": 6.31, "highest_NQR_line_MHz": 3.15}, "Au": {"Vzz_1e21_V_per_m2": 5.34, "asymmetry": 0.0, "Vzz_axis": "along c (towards a neighbouring Au)", "isotope": "197Au", "quadrupole_coupling_size_MHz": 70.6, "highest_NQR_line_MHz": 35.3}, "Sn": {"Vzz_1e21_V_per_m2": -13.5, "asymmetry": 0.13}}}, "structure": {"cell": {"a": 6.874, "c": 5.74}, "sites": [["Cr", "2a", 0, 0, 0.25], ["Au", "2d", 0.5, 0.5, 0], ["Sn", "8m", 0.1358, 0.3286, 0]], "relaxed_in": "r²SCAN", "starting_structure": "a calculated one from the Alexandria database"}, "ground_state": {"method": "r²SCAN", "program": "dft", "energy_above_hull_meV_per_atom": 89, "magnetic_order": "antiferromagnetic"}, "notes_on_the_results": {"notes": ["At Au, a coarser mesh of k-points changes the gradient by 6%.", "By Löwdin's projections in the DFT code, Au's d orbitals hold 9.64 electrons, and dxy + dx²−y² − (dxz + dyz)/2 − dz² is −0.12, with z along the axis of Vzz. These counts move charge from anions to cations, so they compare only between sites with like neighbours, and to about 0.03 electron. A positive imbalance makes Vzz more positive, but uneven p orbitals, which aren't counted, often outweigh it.", "The gradient at Au is less sure than the known error says. Those of linear gold(I) were 11 to 38% too small, and those of square-planar gold(III) up to 1.9 mm/s off, most of all where the measured one is near zero.", "At Cr and Sn, a coarser mesh of k-points may change the gradient by up to a quarter, or by 0.04 × 10²¹ V/m² where it is small."]}, "run_times": {"this_property": ["r²SCAN single point with electric field gradients (12 atoms, 686 k-points, spin-polarised): 8.0 min on 4 vCPUs (Intel Xeon).", "r²SCAN single point with electric field gradients on a coarser k-mesh as a check (12 atoms, 300 k-points, spin-polarised): 3.5 min on 4 vCPUs (Intel Xeon).", "r²SCAN single point (12 atoms, 300 k-points, spin-polarised): 55 s on 16 vCPUs (AMD EPYC).", "Together these used 61 vCPU-minutes."]}}